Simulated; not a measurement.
{"formula": "TlPmGeS4", "space_group": "P2_1/m", "property": "effective masses", "method": {"name": "r²SCAN+rVV10 without spin–orbit coupling or phonons, as the bare bands' conductivity masses, averaged over each edge's carriers at 300 K", "program": "Our DFT code and BoltzTraP2 26.3.1", "known_error": "We have no test with 4f electrons in the core, and in our tests against HSE06 with spin–orbit coupling, r²SCAN's mean masses were 8% off for the electrons of 12 semiconductors and 13% off for the holes of nine, which were mostly too light."}, "notes": ["A carrier's mass is the harmonic mean over directions.", "The distance to the next band is the least at one k-point, among the states within 0.1 eV of the edge.", "Spin–orbit coupling on its heavy atoms can change the masses markedly.", "Real 4f levels, which are left out, can lie within the gap, and then take the place of a band edge.", "Coordinates of k are in the reciprocal axes of the conventional cell.", "The remaining notes are on the crystal's structure and ground state.", "Pm is calculated as trivalent, with its 4f electrons held in the core, so their moment and levels are left out. Its PAW file is pslibrary's, regenerated with an added f projector that was set by agreement with VASP.", "The gap in r²SCAN+rVV10 is usually too narrow, but the 4f levels that are left out, above all Pr's and Tb's, can really lie inside a wide gap, and make the real one narrower still.", "The ground state's values with spin–orbit coupling are our DFT code's without it, plus the changes that VASP finds in r²SCAN, since our DFT code can't add it with our PAW files that hold 4f electrons in the core."], "values": {"electron_mass_mₑ": 0.68, "electron_masses_by_direction_mₑ": {"along b": 0.49, "at 16° from a": 0.6, "at 16° from the normal to the ab plane": 1.4}, "electron_density_of_states_mass_mₑ": 0.8, "effective_density_of_conduction_states_at_300_K_per_cm3": 1.8e+19, "conduction_bottom_at": "zone-boundary point k = (0.5, 0, −0.5)", "distance_to_the_next_conduction_band_eV": 0.44, "hole_mass_mₑ": 1.1, "hole_masses_by_direction_mₑ": {"along b": 0.47, "at 13° from a": 2.7, "at 13° from the normal to the ab plane": 3.5}, "hole_density_of_states_mass_mₑ": 1.7, "effective_density_of_valence_states_at_300_K_per_cm3": 5.8e+19, "valence_top_at": "Γ", "distance_to_the_next_valence_band_eV": 0.0}, "structure": {"cell": {"a": 6.539, "b": 6.583, "c": 8.583, "beta": 107.87}, "sites": [["Tl", "2e", 0.2387, 0.25, 0.4341], ["Pm", "2e", 0.267, 0.25, 0.944], ["Ge", "2e", 0.7174, 0.25, 0.8146], ["S", "2e", 0.9168, 0.25, 0.0756], ["S", "2e", 0.9146, 0.25, 0.6505], ["S", "4f", 0.5076, 0.0088, 0.2213]], "relaxed_in": "r²SCAN+rVV10", "starting_structure": "a calculated one from the Alexandria database"}, "ground_state": {"method": "r²SCAN+rVV10", "program": "our DFT code", "energy_above_hull_meV_per_atom": 0, "magnetic_order_without_4f_moments": "none"}, "run_times": {"this_property": ["Our DFT code, r²SCAN+rVV10 single point with band energies, 6 runs (14 atoms, 24 k-points): from 10 s (bands at 53 k-points) to 32 s (bands at 320 k-points) on 16 vCPUs, summing to 2.0 min.", "BoltzTraP2, band interpolation and Boltzmann transport (14 atoms, 6 bands, 802 irreducible k-points): 23 s on 4 vCPUs (Intel Xeon).", "Together these used 34 vCPU-minutes."]}}